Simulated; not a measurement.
{"material": "amorphous SiO₂/largely crystalline HfO₂ with an oxide layer of 50% Sc and 50% W", "family": "dipole layers between amorphous silica and largely crystalline hafnia", "design": {"dopant": "W", "codopant": "Sc", "share": 50}, "added_cations_1e14_per_cm2": {"Sc": 3.63, "W": 3.63}, "method": "Learned potentials made this structure. NEP89 quenched the two films, and PET-MAD relaxed them, and then, with every mass set to 25 u, melted the middle of the stack at 5000 K, held it at 3200 K for 4.5 ps, cooled it to 1400 K in 9 ps and then to 100 K, and relaxed it. r²SCAN at 500 eV (PAW, Γ point, dipole correction) then relaxed it for up to 12 steps, towards 0.12 eV/Å. Atoms tagged 0 stayed where the potentials put them, and those tagged 2 moved as one body. The undoped stacks' and crystalline oxides' values were calculated beforehand in the DFT code, with the same PAW files. A threshold shift is the vacuum step of a blank, which is the same stack with a layer of HfO₂, less this stack's.", "check_against_measurements": "This method missed its check: for six elements, differences between mean shifts were 0.32 V off, where 0.25 was allowed and predicting no change gives 0.44. That supports a large change's direction, and not its size. The other quantities are unchecked. Measured with Sc alone, in other stacks: −0.05 V for a whole film of its oxide, with fixed charge taken out (Adachi et al., ECS Transactions 11(4), 157, 2007). No measured shift was compared for W.", "limits": "There is no silicon channel, gate metal or fixed charge, and the layer was put at the interface by hand. The potentials have no explicit long-range electrostatics. PET-MAD's energies favour large dipoles more than r²SCAN's do, so it probably exaggerates differences between layers. The slab's free faces can set its gap. The melt's height is fixed by an assumed volume for each oxide, which the added thickness mostly repeats.", "note": "This is one small glass. Its step scatters from glass to glass by 0.6 to 1.2 V, depending on the layer, so only the mean of many is a prediction. A state's shares are as the DFT code divides it among the atoms, and another division would give other shares.", "zero_of_the_shifts": "The blank only adds HfO₂ to HfO₂, which should shift nothing, yet its vacuum step lies 0.26 ± 0.05 V from that of the stack with no layer, for an unknown cause. So the zero of these shifts is unsure by about that much, and those from the blank were mostly more negative than the measured ones. This layer's mean shift is negative from the blank and positive from the stack with no layer, so the calculation doesn't show which way it moves a threshold.", "threshold_shift_of_all_cells_V": {"mean": -0.121, "standard_error": 0.074, "cells": 128, "mean_from_the_stack_with_no_layer": 0.144}, "r2SCAN": {"vacuum_step_hafnia_less_silica_eV": -1.301, "slab_gap_eV": 3.694, "highest_filled_state_shares": {"Si": 0.0, "O": 0.96, "Hf": 0.04, "Sc": 0.0, "W": 0.0}, "lowest_empty_state_shares": {"Si": 0.0, "O": 0.36, "Hf": 0.09, "Sc": 0.04, "W": 0.51}, "threshold_shift_V": 0.339, "largest_force_left_eV_per_angstrom": 0.418, "dopants": {"Sc": {"effective_coordination_number": 5.06, "oxygen_bond_angstrom": 2.1, "share_of_its_oxygens_on_Si": 0.29, "share_of_its_oxygens_on_Hf": 0.41}, "W": {"effective_coordination_number": 4.46, "oxygen_bond_angstrom": 1.828, "share_of_its_oxygens_on_Si": 0.0, "share_of_its_oxygens_on_Hf": 0.68}}, "Si_O_Si_bridges": 44, "oxygens_on_one_Si": 8, "O_O_bonds": 0}, "structure_from_the_learned_potentials": {"cell_angstrom": [10.5, 10.5, 30.0], "elements": "Si O Si O O Si Si O Si O O O O Si O Si O O O O Si O Si O O Si Si Si O O O O Si O O Si O O O Si O O O Si O Si O O O O O O O Si Si O O O O O O O Si Si Si O Si O O Si O O Hf Hf Hf Hf Hf O O O Hf Hf O Hf Hf O O O O O O Hf O O O O O O Hf Hf O Hf O O O O O O Hf O O O Hf O Hf O Hf Hf O O O O O Hf O Hf O O O O O Hf Hf O Hf Hf O O O O O O O O Sc Sc W O O O O O O O O Sc W W O O Sc O W O O O O O O O", "tags": "11110010100100000000010111100001010100101010001010110011000111111111001122212222211122112112121211111212111212122212112122121212122112212111212211111111111111111111111111", "positions_angstrom": [[7.786, 5.071, 9.094], [3.609, 2.421, 12.264], [0.494, 2.026, 12.065], [0.978, 8.55, 15.506], [0.617, 8.298, 5.937], [5.634, 7.336, 8.617], [3.826, 3.918, 11.61], [6.863, 6.361, 9.067], [9.711, 6.741, 10.401], [8.092, 10.269, 8.013], [0.619, 5.64, 6.072], [4.934, 8.04, 9.93], [3.835, 1.949, 5.446], [0.667, 4.243, 6.902], [4.625, 6.351, 7.791], [8.202, 0.136, 6.418], [4.425, 3.103, 7.688], [7.179, 9.641, 5.606], [0.771, 4.534, 8.501], [8.822, 2.155, 8.647], [4.677, 1.736, 8.526], [5.798, 7.097, 12.934], [8.435, 2.931, 7.28], [2.38, 8.761, 9.836], [5.332, 4.022, 11.074], [4.265, 6.72, 13.087], [3.232, 1.128, 11.269], [1.352, 7.004, 6.532], [7.817, 1.752, 6.295], [5.42, 7.312, 5.445], [9.778, 3.491, 6.58], [10.268, 8.203, 9.913], [3.579, 0.453, 6.089], [7.074, 2.236, 12.092], [2.006, 3.444, 6.47], [3.67, 8.626, 10.791], [9.753, 10.49, 5.938], [1.272, 7.04, 8.166], [3.389, 7.575, 12.02], [5.799, 8.831, 6.011], [3.908, 10.14, 11.418], [2.869, 7.014, 5.984], [0.945, 2.536, 13.556], [7.788, 0.97, 9.061], [6.238, 1.427, 8.85], [0.658, 9.84, 6.434], [7.75, 4.197, 10.452], [2.009, 0.063, 5.88], [0.413, 3.218, 10.948], [0.725, 9.852, 8.043], [8.012, 0.368, 10.502], [7.438, 10.185, 12.888], [3.978, 0.544, 7.667], [3.627, 3.347, 6.292], [1.242, 2.073, 15.103], [1.627, 0.984, 11.472], [5.976, 8.555, 7.604], [4.214, 4.76, 5.693], [7.401, 4.099, 7.803], [9.661, 8.594, 13.408], [3.73, 6.686, 14.631], [3.772, 1.75, 9.871], [6.835, 3.801, 11.726], [1.082, 4.479, 10.139], [8.013, 0.908, 12.035], [2.694, 4.386, 10.548], [1.039, 8.492, 8.979], [7.06, 4.672, 13.051], [4.566, 9.791, 5.528], [4.319, 6.324, 6.188], [9.568, 1.321, 12.304], [0.52, 5.836, 10.838], [6.844, 4.365, 23.023], [9.431, 2.612, 24.122], [4.181, 9.614, 24.115], [3.901, 4.406, 15.092], [9.433, 9.611, 24.119], [8.284, 0.865, 24.547], [5.435, 6.113, 22.539], [2.713, 6.114, 22.734], [1.597, 4.365, 23.026], [3.945, 3.182, 20.841], [4.241, 1.347, 20.162], [8.802, 9.942, 20.686], [9.43, 6.11, 24.121], [5.475, 4.368, 24.498], [0.022, 4.305, 17.354], [1.542, 2.409, 18.755], [0.225, 7.867, 24.488], [7.495, 7.885, 14.788], [9.472, 6.418, 15.25], [1.598, 7.865, 23.018], [1.662, 1.027, 20.959], [8.283, 4.365, 24.55], [8.585, 9.474, 18.745], [0.224, 4.36, 24.496], [7.115, 0.662, 20.927], [7.732, 4.544, 17.8], [4.585, 7.053, 16.579], [2.971, 7.384, 19.318], [1.292, 10.165, 17.842], [6.846, 7.86, 23.02], [4.676, 6.47, 18.663], [2.71, 2.617, 22.738], [2.142, 3.35, 15.728], [2.869, 7.925, 17.43], [3.62, 0.771, 17.378], [0.186, 2.607, 22.54], [2.587, 9.672, 16.263], [7.965, 6.111, 22.728], [1.592, 5.888, 18.923], [5.432, 2.623, 22.539], [6.848, 0.865, 23.02], [2.71, 9.615, 22.727], [2.491, 0.56, 19.237], [5.474, 0.866, 24.487], [0.021, 6.302, 20.305], [0.323, 2.686, 20.43], [8.284, 7.858, 24.547], [9.814, 0.964, 19.902], [7.96, 2.616, 22.733], [3.034, 7.868, 24.545], [9.439, 6.81, 18.502], [4.181, 2.616, 24.124], [9.875, 4.403, 20.301], [1.595, 0.864, 23.02], [6.818, 8.579, 20.433], [3.034, 0.863, 24.546], [10.45, 1.853, 16.076], [0.183, 9.616, 22.534], [5.475, 7.865, 24.491], [5.532, 10.141, 20.135], [5.844, 4.723, 18.848], [3.034, 4.368, 24.555], [4.182, 6.115, 24.124], [2.03, 4.214, 17.841], [5.433, 9.61, 22.531], [6.766, 7.738, 17.52], [3.622, 9.32, 19.72], [5.683, 5.404, 15.792], [0.19, 6.11, 22.541], [6.525, 0.79, 15.854], [0.224, 0.86, 24.494], [7.957, 9.612, 22.738], [9.816, 0.377, 17.583], [6.836, 9.291, 16.107], [5.354, 1.469, 17.016], [1.588, 7.607, 20.819], [5.926, 10.493, 18.227], [3.818, 3.93, 18.952], [8.573, 7.025, 11.487], [8.98, 9.526, 16.192], [3.846, 4.983, 12.938], [3.27, 5.343, 16.7], [8.563, 1.96, 17.728], [7.548, 8.215, 12.704], [8.945, 3.532, 16.955], [7.898, 7.57, 19.021], [4.668, 8.983, 15.936], [5.963, 2.722, 18.097], [7.447, 5.602, 14.69], [7.123, 6.127, 19.714], [9.746, 8.178, 15.087], [1.981, 4.004, 20.96], [8.379, 3.815, 15.301], [5.715, 4.16, 20.693], [9.198, 5.85, 9.108], [2.106, 0.688, 15.084], [9.185, 7.858, 20.699], [4.722, 2.7, 15.753]]}, "structure_after_r2SCAN": {"cell_angstrom": [10.5, 10.5, 30.0], "elements": "Si O Si O O Si Si O Si O O O O Si O Si O O O O Si O Si O O Si Si Si O O O O Si O O Si O O O Si O O O Si O Si O O O O O O O Si Si O O O O O O O Si Si Si O Si O O Si O O Hf Hf Hf Hf Hf O O O Hf Hf O Hf Hf O O O O O O Hf O O O O O O Hf Hf O Hf O O O O O O Hf O O O Hf O Hf O Hf Hf O O O O O Hf O Hf O O O O O Hf Hf O Hf Hf O O O O O O O O Sc Sc W O O O O O O O O Sc W W O O Sc O W O O O O O O O", "tags": "11110010100100000000010111100001010100101010001010110011000111111111001122212222211122112112121211111212111212122212112122121212122112212111212211111111111111111111111111", "positions_angstrom": [[7.784, 5.057, 9.12], [3.684, 2.452, 12.211], [0.55, 2.089, 11.924], [1.729, 8.761, 14.706], [0.617, 8.298, 5.937], [5.634, 7.336, 8.617], [3.888, 3.891, 11.44], [6.863, 6.361, 9.067], [9.829, 6.613, 10.373], [8.092, 10.269, 8.013], [0.619, 5.64, 6.072], [4.844, 8.155, 9.773], [3.835, 1.949, 5.446], [0.667, 4.243, 6.902], [4.625, 6.351, 7.791], [8.202, 0.136, 6.418], [4.425, 3.103, 7.688], [7.179, 9.641, 5.606], [0.771, 4.534, 8.501], [8.822, 2.155, 8.647], [4.677, 1.736, 8.526], [6.005, 7.115, 11.86], [8.435, 2.931, 7.28], [2.307, 8.856, 9.839], [5.401, 3.862, 10.909], [4.62, 6.757, 12.537], [3.261, 1.152, 11.256], [1.352, 7.004, 6.532], [7.817, 1.752, 6.295], [5.42, 7.312, 5.445], [9.778, 3.491, 6.58], [10.238, 8.129, 9.906], [3.579, 0.453, 6.089], [7.173, 2.264, 12.17], [2.006, 3.444, 6.47], [3.644, 8.714, 10.705], [9.753, 10.49, 5.938], [1.272, 7.04, 8.166], [3.423, 7.64, 11.905], [5.799, 8.831, 6.011], [3.95, 10.181, 11.393], [2.869, 7.014, 5.984], [1.166, 2.85, 13.211], [7.788, 0.97, 9.061], [6.238, 1.427, 8.85], [0.658, 9.84, 6.434], [7.786, 4.259, 10.542], [2.009, 0.063, 5.88], [0.367, 3.173, 10.735], [0.725, 9.852, 8.043], [8.003, 0.386, 10.539], [7.603, 10.189, 12.975], [3.978, 0.544, 7.667], [3.627, 3.347, 6.292], [1.834, 2.37, 14.622], [1.659, 1.0, 11.398], [5.976, 8.555, 7.604], [4.214, 4.76, 5.693], [7.401, 4.099, 7.803], [9.991, 8.731, 12.824], [4.732, 6.826, 14.125], [3.767, 1.76, 9.848], [6.809, 3.794, 11.754], [1.145, 4.429, 10.066], [8.112, 0.945, 12.075], [2.748, 4.285, 10.382], [1.005, 8.492, 8.973], [6.703, 4.639, 13.16], [4.566, 9.791, 5.528], [4.319, 6.324, 6.188], [9.663, 1.355, 12.31], [0.673, 5.798, 10.78], [7.45, 4.68, 22.325], [10.037, 2.927, 23.424], [4.787, 9.929, 23.417], [4.708, 4.606, 14.612], [10.039, 9.926, 23.421], [8.89, 1.18, 23.849], [6.041, 6.428, 21.841], [3.319, 6.429, 22.036], [2.203, 4.68, 22.328], [4.606, 3.491, 20.124], [4.855, 1.631, 19.51], [9.417, 10.23, 20.022], [10.036, 6.425, 23.423], [6.081, 4.682, 23.8], [0.687, 4.613, 16.677], [2.192, 2.7, 18.088], [0.83, 8.182, 23.79], [7.53, 7.701, 14.154], [9.948, 6.753, 14.818], [2.203, 8.18, 22.32], [2.278, 1.346, 20.288], [8.889, 4.68, 23.852], [9.175, 9.796, 18.079], [0.83, 4.675, 23.798], [7.72, 0.945, 20.25], [8.447, 4.838, 16.927], [5.271, 7.389, 16.021], [3.581, 7.685, 18.678], [1.881, 10.415, 17.185], [7.452, 8.174, 22.322], [5.285, 6.776, 18.087], [3.316, 2.932, 22.04], [2.81, 3.586, 15.168], [3.559, 8.27, 16.796], [4.237, 0.989, 16.76], [0.792, 2.922, 21.842], [3.246, 9.983, 15.609], [8.571, 6.426, 22.03], [2.196, 6.237, 18.239], [6.037, 2.938, 21.84], [7.453, 1.18, 22.322], [3.316, 9.93, 22.028], [3.089, 0.842, 18.56], [6.079, 1.181, 23.789], [0.616, 6.627, 19.588], [0.962, 2.998, 19.724], [8.89, 8.172, 23.849], [10.479, 1.214, 19.216], [8.566, 2.931, 22.035], [3.64, 8.183, 23.847], [10.047, 7.19, 17.786], [4.787, 2.931, 23.426], [10.504, 4.717, 19.595], [2.201, 1.179, 22.322], [7.415, 8.83, 19.766], [3.64, 1.178, 23.848], [11.076, 2.135, 15.64], [0.789, 9.931, 21.836], [6.081, 8.18, 23.793], [6.084, 10.393, 19.578], [6.501, 5.008, 18.059], [3.639, 4.683, 23.857], [4.788, 6.43, 23.426], [2.688, 4.548, 17.186], [6.039, 9.925, 21.833], [7.354, 8.112, 16.815], [4.2, 9.607, 19.134], [6.31, 5.516, 15.753], [0.796, 6.425, 21.843], [7.288, 1.081, 15.359], [0.83, 1.174, 23.796], [8.563, 9.927, 22.04], [10.387, 0.635, 17.042], [7.358, 9.577, 15.013], [6.054, 1.669, 16.506], [2.166, 7.926, 20.151], [6.48, 10.732, 17.686], [4.477, 4.2, 18.229], [8.788, 6.7, 11.571], [9.555, 9.667, 15.457], [3.988, 5.115, 12.581], [3.85, 5.679, 16.057], [9.174, 2.258, 17.169], [7.683, 8.145, 12.228], [9.69, 3.72, 16.25], [8.473, 7.902, 18.292], [5.264, 9.34, 15.223], [6.674, 2.96, 17.533], [7.985, 5.682, 14.503], [7.784, 6.388, 18.918], [10.469, 8.419, 14.464], [2.606, 4.319, 20.253], [9.152, 3.967, 14.553], [6.351, 4.472, 19.962], [9.217, 5.797, 9.084], [2.628, 0.967, 14.445], [9.791, 8.173, 20.011], [5.361, 2.851, 15.232]]}, "run_times": ["melt and quench of 2 cells with the learned potential PET-MAD, 64 runs (170 atoms): 4,254 to 5,451 s each on 4 vCPUs (AMD EPYC).", "r²SCAN relaxation, 128 runs (170 atoms): 150 to 1,060 s each on 16 vCPUs (AMD EPYC, Intel Xeon).", "HSE06 single point, 4 runs (170 atoms): 448 to 1,343 s each on 16 vCPUs (AMD EPYC, Intel Xeon)."]}